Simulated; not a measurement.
{"formula": "TiTaNbW", "space_group": "F-43m", "property": "magnetic moments under pressure", "method": {"name": "r²SCAN, from cells of slightly less and more volume with the shape and atoms relaxed, at 0 K", "program": "dft", "known_error": "In our tests of r²SCAN on three strongly magnetic metals, the net moment's fall with pressure was within 12% of the measured one in two of them, but three times too small in YFe₂, and in 29 crystals whose d ln m/d ln V was 1 or more, another meta-GGA found no magnetic order in half, and typically differed by a factor of two in the rest."}, "notes": ["The values leave out spin–orbit coupling.", "The remaining notes are on the crystal's structure and ground state.", "r²SCAN can give a metal moments that are too large, or that the real one lacks, and can choose the wrong order."], "caution": "The crystal's structure or ground state is in some doubt; see the notes after the results.", "values": {"log_moment_slope_with_log_volume": 2.83, "hydrostatic_bulk_modulus_GPa": 193}, "structure": {"cell": {"a": 6.494}, "sites": [["Ti", "4a", 0, 0, 0], ["Ta", "4c", 0.25, 0.25, 0.25], ["Nb", "4d", 0.75, 0.75, 0.75], ["W", "4b", 0.5, 0.5, 0.5]], "relaxed_in": "r²SCAN", "starting_structure": "a calculated one from the Alexandria database"}, "ground_state": {"method": "r²SCAN", "program": "dft", "energy_above_hull_meV_per_atom": 51, "magnetic_order": "antiferromagnetic"}, "notes_on_the_results": {"notes": ["With 2% less and more volume (steps of 0.02 in ln V), and the shape and atoms relaxed, in the same magnetic order, the pressure changes by +4.00 and −3.71 GPa, which is a bulk modulus of 193 GPa.", "The integral of the spin density's size, which is 0.32 μB per atom, changes by −5.74% when squeezed and by +5.58% when stretched, so d ln m/d ln V is 2.83.", "The remaining notes are on the crystal's structure and ground state.", "In its magnetic order, a distortion strains the crystal by up to 0.9%, which is averaged out in the structure that is given."]}, "run_times": {"this_property": ["r²SCAN relaxation in a fixed cell, 5 runs (8 atoms, 864 k-points, spin-polarised): from 11 s (2 steps) to 44 s (3 steps) on 16 vCPUs, summing to 2.3 min."]}}